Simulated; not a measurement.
{"formula": "PbHgO", "space_group": "P4/nmm", "property": "orbital make-up of the electronic states", "method": {"name": "r²SCAN+rVV10, with Löwdin's projections of the states", "program": "our DFT code", "known_error": "In our tests on 61 crystals, our DFT code and VASP agreed within 0.05 eV on a centre and 1 point on a share nine times in ten, but another choice of orbitals often changes a share by 10 to 60% of itself, and typically moves a centre by 0.1 eV, or by 0.3 for an early metal's d and 0.7 for a metal's p."}, "notes": ["Our DFT code projects the states on free atoms' orbitals, made orthogonal by Löwdin's method, and our own script averages over energy, so counts and shares are approximate.", "A shell's centre is the mean energy of the middle 80% of its filled states, over all its element's atoms, and its marks are the means around their 10% and 90% points. Its count includes its share of the bonds, so a formally empty shell has one too.", "What a shell has below the lowest energy that is counted, as in the 2s bands of N, O and F, is left out, so its count can be short.", "Energies are from the Fermi level, and states are counted down to −12 eV, or −17 for Pb 6s and Hg 5d. A shell may have gaps between its marks, so its centre is a mean and needn't be a level. Weight in a distant band can pull a mark far out, and the centre too.", "Densities of states are of both spins, and are converged to about 5%, except beside narrow peaks and in dips. Those at the Fermi level are averaged over about 0.1 eV, so beside a steep edge they take in its tail.", "The rest of the states lies in shells that aren't named, such as most elements' outer s, or in no orbital, as between the atoms. Most metals' empty p shells aren't projected on, so their neighbours' counts and shares take in part of that weight.", "These states are calculated without spin–orbit coupling, which would split Hg 5d and Pb 6p."], "caution": "The crystal's structure or ground state is in some doubt; see the notes after the results.", "structure": {"origin_choice": 2, "cell": {"a": 3.976, "c": 8.625}, "sites": [["Pb", "2c", 0.25, 0.25, 0.1377], ["Hg", "2c", 0.25, 0.25, 0.5946], ["O", "2a", 0.75, 0.25, 0]], "relaxed_in": "r²SCAN+rVV10", "starting_structure": "a calculated one from the Alexandria database"}, "values": {"filled_shells": {"Pb 6s": {"electrons_per_atom": 1.7, "centre_eV": -6.74, "lower_mark_eV": -8.5, "upper_mark_eV": -1.4}, "Pb 6p": {"electrons_per_atom": 1.4, "centre_eV": -3.46, "lower_mark_eV": -5.8, "upper_mark_eV": -1.5}, "Hg 5d": {"electrons_per_atom": 10.0, "centre_eV": -6.74, "lower_mark_eV": -7.2, "upper_mark_eV": -6.3}, "O 2p": {"electrons_per_atom": 4.9, "centre_eV": -3.15, "lower_mark_eV": -6.6, "upper_mark_eV": -1.5}}, "states_at_the_fermi_level_per_eV_per_atom": 0.047, "mean_states_per_eV_per_atom_in_ranges_from_the_fermi_level": {"−1.5 to 0 eV": 0.21, "−0.3 to 0 eV": 0.065, "0 to 0.3 eV": 0.028, "0 to 1.5 eV": 0.087}, "shares_at_the_fermi_level_percent": {"O 2p": 32, "Pb 6s": 21, "Pb 6p": 9, "the rest": 38}, "states_at_the_fermi_level_per_eV_per_atom_of_its_element": {"Pb 6s": 0.03, "Pb 6p": 0.013, "Hg 5d": 0.0, "O 2p": 0.045}}, "ground_state": {"method": "r²SCAN+rVV10", "program": "our DFT code", "energy_above_hull_meV_per_atom": 30, "magnetic_order": "none"}, "notes_on_the_results": {"notes": ["Within 1.5 eV of the Fermi level the density of states, per eV and atom and averaged over about 0.1 eV, is highest (0.72) at the lower end of that range. Within 1.5 eV of the Fermi level it is lowest (0.025) at +0.10 eV.", "The remaining notes are on the crystal's structure and ground state.", "The crystal's strongest bonds, judged by their lengths, formed layers before its relaxation, and now form a three-dimensional network.", "The ground state's bands, in r²SCAN+rVV10, touch or overlap only slightly, and that functional can close a real gap."]}, "run_times": {"this_property": ["Our DFT code, r²SCAN+rVV10 single point with density of states (6 atoms, 324 k-points, 2,312-point k-mesh for the density of states): 17 s on 16 vCPUs (Intel Xeon)."]}}